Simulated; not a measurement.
{"formula": "CaAlSn", "space_group": "Pnma", "property": "optical response and colour of a metal", "method": {"name": "r²SCAN", "program": "dft", "known_error": "In our tests on 21 metals, its reflectance near 633 nm missed the measured one by 4 percentage points in the median, but by 19 to 28 in copper, TiN and AuAl₂, and in an earlier test by 38 in VN."}, "notes": ["The spectrum is that of independent particles, without local fields or spin–orbit coupling. The free electrons' damping isn't calculated, but taken as 0.1 eV. The transitions between bands are smeared by 0.1 eV, and their lifetimes, which would smooth peaks and dips, are left out.", "A reflectance is a flat surface's at normal incidence, and the colour is that of its mirror reflection in daylight. They and ε are means over polarisations. The film is free-standing and has that mean ε, and the sunlight is AM1.5G. The sphere is far smaller than the wavelength, and a value for a range is a mean over photon energy. The dip is the lowest clear local minimum from 390 to 750 nm, and its place is only rough.", "The lowest plasmon is taken as the first energy at which ε₁ rises through zero with an ε₂ under 2, or under 5 if that zero is sharp. The strongest peak of energy loss can lie far higher. Over 8 eV ε₁ often grazes zero, so the plasmon can be many eV wide, and another zero could have counted. Its energy hasn't been tested against measurement."], "caution": "The crystal's structure or ground state is in some doubt; see the notes after the results.", "values": {"unscreened_plasma_energy_of_free_electrons_eV": 3.92, "least_unscreened_plasma_energy_over_polarisations_eV": 3.09, "polarisation_of_plasmon_and_onset": "along b", "lowest_plasmon_eV": 13.03, "interband_onset_eV": null, "reflectance_percent": {"450 nm": 59, "550 nm": 51, "633 nm": 56, "650 nm": 57}, "permittivity_at_633_nm": {"ε1": -3.0, "ε2": 21}, "dip_in_reflectance": {"wavelength_nm": 560, "reflectance_percent": 51}, "interband_ε2": {"0.5 eV": 36, "0.75 eV": 30, "1 eV": 26, "1.25 eV": 28, "1.5 eV": 29, "2 eV": 20, "3 eV": 17, "5 eV": 5.5}, "plasmonic_quality_−ε1/ε2_at_633_nm": 0.14, "colour_CIELAB": {"L*": 78, "a*": 3, "b*": -5, "C*": 6}, "sunlight_absorbed_by_an_opaque_piece_percent": 43, "daylight_through_a_10_nm_film_percent": 24, "width_of_hyperbolic_range_eV": 0.0, "absorption_of_a_small_sphere_in_water_um2_per_um3": {"400 to 700 nm": 12, "700 to 1350 nm": 5.2}, "mean_interband_ε2_from_800_to_2500_nm": 29}, "structure": {"cell": {"a": 7.392, "b": 4.56, "c": 8.917}, "sites": [["Ca", "4c", 0.0111, 0.25, 0.1841], ["Al", "4c", 0.1675, 0.25, 0.5836], ["Sn", "4c", 0.2851, 0.25, 0.9014]], "relaxed_in": "r²SCAN", "starting_structure": "a calculated one from the Alexandria database"}, "ground_state": {"method": "r²SCAN", "program": "dft", "energy_above_hull_meV_per_atom": 70, "magnetic_order": "none"}, "notes_on_the_results": {"notes": ["The free electrons' plasma energy is 3.92 eV (3.1 along a, 4.5 along b and 4.0 along c). The plasmon is given for light polarised along b, where the crystal conducts best. That polarisation's ε₁ first rises through zero at 1.11 eV, but with an ε₂ of 16 that is too damped to count as a plasmon. The lowest zero that is sharp, or has little loss, is the plasmon at 13.03 eV.", "For light polarised along b, the ε₂ of the transitions between bands is already over 1 at 0.3 eV, the lowest energy that is looked at, so no onset is given. A clear window, in which it stays under 1 just above the plasmon, is looked for only where the plasmon lies under 5 eV.", "At 633 nm, by axis, ε is 2.2 + 18i along a, 1.4 + 16i along b and −13 + 29i along c. Depending on the polarisation, it reflects 50% along a, 49% along b and 68% along c, a contrast of 19 points.", "The absorption of a small sphere of it in water has no strong, clear peak between 0.5 and 5 eV, but rises to 92 μm² per μm³ by 5 eV. The sphere's plasmon needs ε₁ near −3.5 and a small ε₂.", "From 1.32 eV to 2.90 eV, ε₁ is negative for one polarisation and positive for another, and that is the widest of several such stretches. But to count as hyperbolic it has to be larger in size than ε₂ in both, and no such range is 0.05 eV wide. Within that stretch it comes nearest at 2.39 eV, where ε is 12 + 18i along a, 6.8 + 17i along b and −13 + 21i along c.", "The remaining notes are on the crystal's structure and ground state.", "Another structure of this formula, one built by analogy with a form of CaGaSn, in space group P6_3/mmc, lies 59 meV per atom below the crystal."]}, "run_times": {"this_property": ["r²SCAN single point with independent-particle optics (12 atoms, 200 k-points, 100-point k-mesh for the optics, 160 bands, k·p interpolation between the k-points): 3.0 min on 4 vCPUs (Intel Xeon)."]}}